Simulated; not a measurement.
{"formula": "Ni(NH3)4(NO2)2", "space_group": "C2/m", "property": "refractive index and optical absorption", "method": {"name": "r²SCAN+U+rVV10 by independent particles, moved to HSE06's gap, without excitons, local fields, phonons or spin–orbit coupling", "program": "dft", "known_error": "We have no test on magnets, and in our tests on 54 other crystals with direct gaps over 1.2 eV, it missed the refractive index measured below the gap by 3% on average."}, "notes": ["In a magnet one shift for all transitions is crude, and those within an ion's own shell, which colour many such crystals, are missing.", "The onsets share the error of HSE06's gap. In our tests on 44 magnetic insulators of 3d metals, HSE06 missed the measured gap, mostly an edge of absorption, by 0.7 eV on average, and was usually too wide.", "Coordinates of k are in the reciprocal axes of the conventional cell.", "The remaining notes are on the crystal's structure and ground state.", "In our tests on oxides of divalent Mn or Ni, the gap in r²SCAN with a U was mostly too narrow, by up to 1.8 eV.", "r²SCAN+U+rVV10 can choose the wrong magnetic order, or give one to a crystal that really has none."], "caution": "The crystal's structure or ground state is in some doubt; see the notes after the results.", "values": {"refractive_index_at_long_wavelengths": 1.63, "electronic_permittivity": 2.66, "refractive_index_at_589_nm": 1.65, "refractive_index_at_589_nm_by_polarisation": {"along b": 1.52, "along a": 1.63, "perpendicular to the ab plane": 1.8}, "birefringence_at_long_wavelengths": 0.252, "birefringence_at_589_nm": 0.277, "abbe_number": 37, "onset_of_direct_absorption_at_1_per_μm_eV": 3.84, "onset_above_band_gap_eV": 0.19, "onset_of_direct_absorption_at_10_per_μm_eV": 5.8, "direct_absorption_at_589_nm_per_μm": 0, "efficiency_of_an_ideal_solar_cell_0.5_μm_thick_by_direct_absorption_percent": 0.3}, "measured": ["Measured on Ni(NH3)4(NO2)2 (phase not stated): refractive index 1.598 (middle principal value).", "Measured on Ni(NH3)4(NO2)2 (phase not stated): refractive index 1.491 (least principal value).", "Measured on Ni(NH3)4(NO2)2 (phase not stated): refractive index 1.66 (greatest principal value)."], "structure": {"cell": {"a": 10.584, "b": 6.643, "c": 5.79, "beta": 115.07}, "sites": [["Ni", "2a", 0, 0, 0], ["O", "4i", 0.2157, 0, 0.7957], ["O", "4i", 0.3078, 0, 0.2031], ["N", "4i", 0.2007, 0, 0.9999], ["N", "8j", 0.0651, 0.2286, 0.2777], ["H", "8j", 0.0159, 0.3195, 0.7387], ["H", "8j", 0.1087, 0.175, 0.4595], ["H", "8j", 0.1377, 0.3189, 0.2577]], "relaxed_in": "r²SCAN+U+rVV10 (U = 2.4 eV on Ni)", "starting_structure": "a measured one, of the deuterated compound, from the Crystallography Open Database"}, "ground_state": {"method": "r²SCAN+U+rVV10", "program": "dft", "energy_above_hull_meV_per_atom": 196, "magnetic_order": "ferromagnetic", "kind_of_order_is_decided_in_this_method": false}, "notes_on_the_results": {"notes": ["Every transition is moved up by 1.44 eV, which makes the least direct gap 3.71 eV, as in HSE06. The band gap in HSE06 is 3.64 eV, and without phonons nothing is absorbed between the two.", "The transition across r²SCAN+U+rVV10's least direct gap, at the zone-boundary point k = (1, 0, −0.5), is weak: its Kane energy 2|p|²/m is 0.03 eV, as a mean over polarisations. The first transition at that point whose mean Kane energy is 1 eV or more lies 2.78 eV higher.", "Some polarisation reaches 1 per μm at 3.74 eV, and at 3.97 eV all of them do, a spread of 0.23 eV. The first polarisation lies along b and the last at 3° from a, 90° apart.", "Up to 11 eV, the mean ε₂, smoothed by 0.1 eV, has peaks of 0.38 at 4.1 eV, 0.64 at 5.9 eV, 4.3 at 6.5 eV and 1.9 at 8.6 eV.", "The remaining notes are on the crystal's structure and ground state.", "Learned potentials relaxed some other structures of this formula and put them higher, and DFT didn't calculate them, so one may still be lower.", "The magnetic order is undecided, since the lowest states are too close to rank with confidence.", "The gap depends on the order: in r²SCAN+U+rVV10 and on the same k-points, another state, with opposed spins and no net moment, has a gap that is 0.09 eV wider."]}, "run_times": {"this_property": ["HSE06 single point with band energies (23 atoms, 48 k-points, bands at 6 k-points, spin-polarised): 31 s on 16 vCPUs (AMD EPYC).", "r²SCAN+U+rVV10 single point with independent-particle optics (23 atoms, 240 k-points, 98 bands, k·p interpolation between the k-points, spin-polarised): 42 s on 16 vCPUs (AMD EPYC).", "r²SCAN+U+rVV10 single point with independent-particle optics (23 atoms, 240 k-points, 1 k-point for the optics, 35 empty bands, spin-polarised): 32 s on 16 vCPUs (AMD EPYC).", "Together these used 28 vCPU-minutes."]}}